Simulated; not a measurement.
{"formula": "RbZn2MnCl8", "space_group": "P-1", "property": "Bader charges", "method": {"name": "r²SCAN+U+rVV10 (U = 1.7 eV on Mn), with Bader's analysis of the density", "program": "our DFT code", "known_error": "In our tests on over 100 crystals, our DFT code's and VASP's mean charges of an element differed by 0.01 e in the median, and by about 0.3 e at most, in perchlorates, where our DFT code's match a calculation with all the electrons."}, "notes": ["Sites are numbered by element in the order of the structure's list, and are given only where an element's atoms differ by 0.05 e or more.", "A Bader charge is not an oxidation state: in a salt it's usually smaller, and in an alloy it also counts how the atoms share the space.", "Our own script averages the atoms' charges, and gives any maximum of the density on a bond between two like atoms of a non-metal or metalloid to those atoms.", "The remaining notes are on the crystal's structure and ground state.", "In our tests on five chlorides and bromides, the gap in r²SCAN with a U was up to 1.5 eV too narrow.", "r²SCAN+U+rVV10 can choose the wrong magnetic order, or give one to a crystal that really has none.", "With a U, an order of the d orbitals can distort a crystal far more than it really does."], "caution": "The crystal's structure or ground state is in some doubt; see the notes after the results.", "values": {"mean_charges_e": {"Rb": 0.89, "Zn": 1.17, "Mn": 1.61, "Cl": -0.61}, "charges_of_unlike_sites_e": {"Cl1": -0.65, "Cl2": -0.57, "Cl3": -0.65, "Cl4": -0.56}, "mean_basin_volumes_Å3": {"Rb": 28.7, "Zn": 12.4, "Mn": 9.6, "Cl": 28.6}}, "structure": {"cell": {"a": 6.076, "b": 6.11, "c": 9.459, "alpha": 72.59, "beta": 74.98, "gamma": 61.65}, "sites": [["Rb", "1a", 0, 0, 0], ["Zn", "2i", 0.2375, 0.2305, 0.2644], ["Mn", "1h", 0.5, 0.5, 0.5], ["Cl", "2i", 0.135, 0.789, 0.6647], ["Cl", "2i", 0.223, 0.5624, 0.3452], ["Cl", "2i", 0.3324, 0.3197, 0.0204], ["Cl", "2i", 0.4321, 0.1514, 0.6512]], "relaxed_in": "r²SCAN+U+rVV10 (U = 1.7 eV on Mn)", "starting_structure": "a calculated one from the Alexandria database"}, "ground_state": {"method": "r²SCAN+U+rVV10", "program": "our DFT code", "energy_above_hull_meV_per_atom": 56, "magnetic_order": "ferromagnetic", "kind_of_order_is_decided_in_this_method": false}, "notes_on_the_results": {"notes": ["The remaining notes are on the crystal's structure and ground state.", "The crystal's relaxation moved far from the starting structure.", "The crystal's relaxation began in space group R-3 with 12 atoms in the primitive cell, and didn't keep that symmetry.", "The magnetic order is undecided, since the lowest states are too close to rank with confidence."]}, "run_times": {"this_property": ["Our DFT code, r²SCAN+U+rVV10 single point with Bader charges (12 atoms, 144 k-points, spin-polarised): 38 s on 16 vCPUs (Intel Xeon)."]}}